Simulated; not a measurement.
{"formula": "FeTaTe3", "space_group": "P2_1/m", "property": "relaxed structure and formation energy", "method": {"name": "r²SCAN+rVV10", "program": "dft", "known_error": "On layered crystals in our tests, it missed measured formation enthalpies by 0.08 eV per atom and volumes by 1.9% on average. Its competing phases and elements may have used one too. Put on one zero, their energies agreed within 0.13 meV per atom in nine of ten, but about one magnetic run in fifty ended in another state."}, "notes": ["A learned potential took the relaxation's first steps, and DFT finished it. No distortion of lower symmetry was looked for, except any that an order of spins or orbitals brings, so the crystal may be unstable against one.", "The values with spin–orbit coupling rest on a further run, with no atom moved and the spins started along c. All the others leave it out.", "The hull is built from a list of measured and predicted phases of these elements, in the same method. Most of those were relaxed by a learned potential and then loosely by DFT, which in a few left the potential's cell as it was.", "In our tests the cohesive energies of 22 transition metals missed by 0.4 eV per atom on average, and a compound carries its elements' errors in proportion.", "A label such as Te1 counts that element's sites, in the structure's order.", "The formation energy is relative to ferromagnetic bcc Fe, bcc Ta and trigonal Te.", "Our list of phases has no other structure of this formula, so none was compared.", "r²SCAN's large moments can open a gap in a chalcogenide or pnictide of Fe, Co or Ni that is really a metal, as FeSe is, though a real gap may also be over twice as wide.", "r²SCAN+rVV10 can choose the wrong magnetic order, or give one to a crystal that really has none."], "values": {"formation_energy_eV_per_atom": -0.307, "energy_above_hull_meV_per_atom": 0, "cohesive_energy_eV_per_atom": 4.46, "band_gap_eV": 0.07, "gap_is_direct": false, "least_direct_gap_eV": 0.18, "density_g_per_cm3": 7.69, "volume_Å3_per_atom": 26.76, "magnetic_order": "antiferromagnetic", "kind_of_order_is_decided_in_this_method": true, "net_moment_μB_per_formula_unit": 0.0, "formation_energy_with_spin_orbit_eV_per_atom": -0.302, "band_gap_with_spin_orbit_eV": 0.0, "dimensions_of_bonding": 2, "is_polar": false, "nearest_neighbours_Å": {"Fe–Te": 2.55, "Ta–Te": 2.77}, "neighbours": {"Fe": "4 Te (1 at 2.55, 2 at 2.60 and 1 at 2.64 Å), 2 Ta at 2.82 Å and 2 Fe at 2.95 Å [FeTe₄ tetrahedron, angles 91 to 123°]", "Ta": "6 Te at 2.77 to 2.89 Å and 2 Fe at 2.82 Å [TaTe₆ octahedron, angles 81 to 109°]", "Te1": "3 Fe (2 at 2.60 and 1 at 2.64 Å) and 1 Ta at 2.81 Å", "Te2": "1 Fe at 2.55 Å and 2 Ta at 2.77 Å", "Te3": "3 Ta (2 at 2.85 and 1 at 2.89 Å)"}, "shortest_distances_of_other_pairs_Å": {"Ta–Ta": 3.69}, "lowest_mixture_of_other_formulas": [{"formula": "TaTe2", "space_group": "C2/m", "share_of_atoms": 0.6, "formation_energy_eV_per_atom": -0.428, "structure_is_from": "the Materials Project"}, {"formula": "FeTe", "space_group": "Cmme", "share_of_atoms": 0.4, "formation_energy_eV_per_atom": -0.103, "structure_is_from": "the Materials Project"}], "energy_above_that_mixture_meV_per_atom": -9}, "measured": ["Measured on TaFeTe3 (P21): volume 25.28 Å³/atom (diffraction)."], "structure": {"cell": {"a": 7.625, "b": 3.692, "c": 10.415, "beta": 114.09}, "sites": [["Fe", "2e", 0.0342, 0.25, 0.402], ["Ta", "2e", 0.9607, 0.25, 0.8008], ["Te", "2e", 0.2285, 0.25, 0.6783], ["Te", "2e", 0.3239, 0.25, 0.3387], ["Te", "2e", 0.7865, 0.25, 0.0005]], "relaxed_in": "r²SCAN+rVV10", "before_relaxation": {"source": "a calculated one from the Materials Project", "space_group": "P2_1/m", "cell": {"a": 8.065, "b": 3.538, "c": 10.39, "beta": 110.98}, "sites": [["Fe", "2e", 0.0218, 0.25, 0.4126], ["Ta", "2e", 0.9699, 0.25, 0.7959], ["Te", "2e", 0.229, 0.25, 0.6732], ["Te", "2e", 0.2987, 0.25, 0.3399], ["Te", "2e", 0.7999, 0.25, 0.0029]]}}, "notes_on_the_results": {"notes": ["Through its 4 Te, Fe shares edges with 2 Fe and 2 Ta, and corners with 2 Fe (Fe–Te–Fe 91°) and 1 Ta. Through its 6 Te, Ta shares edges with 2 Fe and 4 Ta, and a corner with 1 Fe.", "The strongest bonds, judged by their lengths, form layers, and the shortest contact between those is Te–Te at 3.81 Å.", "The band gap is indirect, from the zone-boundary point k = (0.5, 0, 0) to a point near k = (0.48, 0.05, 0). At their nearest, the two edges' k-points lie 0.09 Å⁻¹ apart. The least direct gap lies at a point near k = (0.17, 0, −0.01). Here k is in the reciprocal axes of the conventional cell.", "With spin–orbit coupling any gap is at most 0.04 eV."]}, "run_times": {"relaxation_and_ground_state": ["r²SCAN+rVV10 single point (10 atoms, 40 k-points, spin-polarised): 17 s on 4 vCPUs (AMD EPYC).", "r²SCAN+rVV10 single point, 27 runs (light settings): from 8 s (10 atoms, 168 k-points) to 30 s (20 atoms, 96 k-points, spin-polarised) on 16 vCPUs, summing to 7.2 min.", "r²SCAN+rVV10 relaxation, 12 runs (spin-polarised): from 32 s (10 atoms, 144 k-points, 8 steps) to 3.3 min (20 atoms, 192 k-points, 4 steps) on 16 vCPUs, summing to 14 min.", "r²SCAN+rVV10 single point, 2 runs (10 atoms, spin-polarised, light settings): 19 s (168 k-points) and 20 s (160 k-points) on 16 vCPUs (AMD EPYC).", "r²SCAN+rVV10 single point with band energies, 4 runs (10 atoms, spin-polarised): from 12 s (48 k-points, bands at 14 k-points) to 37 s (144 k-points, bands at 163 k-points) on 16 vCPUs (AMD EPYC), summing to 1.9 min.", "r²SCAN+rVV10+SOC single point with band energies, 2 runs (10 atoms, 48 k-points): 93 s (bands at 14 k-points) and 11 min (with a search for the band edges over many further k-points) on 16 vCPUs (AMD EPYC).", "Together these used 9.7 vCPU-hours."]}}